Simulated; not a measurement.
{"material": "amorphous Cu₅₈Mo₄₂", "nominal_atomic_percent": {"Cu": 58.0, "Mo": 42.0}, "how_its_cells_were_made": "The learned potential PET-MAD-S 1.6 cooled 6 melts of about 100 atoms (starting temperature 1700 to 2000 K) at 14 to 16 K/ps, with its pressure corrected to DFT's, to 45% of their starting temperature, and then to 300 K in a few ps. VASP, in r²SCAN at one k-point, without spin, then relaxed each glass's atoms and volume at 0 K. So fast a quench leaves more disorder than a real glass has, and the composition may really crystallise or unmix.", "caution": "Some of these results are doubtful; see the notes after them.", "cell": "Number 4 of 6. One cell's values scatter about the glass's.", "atoms_in_the_cell": {"Cu": 58, "Mo": 42}, "structure": {"method": "A learned potential's quench, relaxed in r²SCAN by VASP.", "cubic_cell_side_angstrom": 11.081, "positions_angstrom": {"Cu": [[6.66, 11.04, 1.68], [3.07, 7.56, 5.48], [9.71, 1.35, 0.1], [1.03, 7.96, 3.9], [5.22, 2.16, 1.36], [8.14, 1.05, 8.13], [4.79, 0.12, 0.13], [10.73, 0.38, 4.56], [1.6, 9.75, 5.49], [4.89, 9.24, 6.12], [7.91, 1.17, 5.48], [1.1, 1.81, 10.93], [8.91, 4.04, 0.71], [9.14, 2.81, 3.15], [10.07, 1.99, 6.15], [3.47, 7.05, 8.43], [4.4, 0.68, 3.13], [1.99, 0.59, 3.82], [5.45, 8.36, 8.24], [1.88, 4.06, 11.05], [7.33, 0.36, 10.4], [4.89, 3.15, 3.54], [7.51, 3.49, 4.93], [0.35, 1.08, 2.08], [3.91, 4.67, 9.57], [9.37, 8.35, 7.36], [5.32, 6.65, 6.49], [5.29, 10.6, 9.01], [7.73, 5.61, 6.51], [11.02, 9.93, 2.76], [9.06, 0.49, 2.4], [4.48, 3.3, 7.7], [6.13, 10.51, 4.33], [4.79, 9.42, 1.87], [5.51, 4.34, 5.77], [9.67, 4.32, 5.2], [6.69, 2.61, 7.21], [6.85, 1.66, 3.36], [8.6, 10.24, 4.31], [3.71, 0.11, 5.5], [3.29, 9.56, 3.8], [9.34, 10.46, 9.42], [8.03, 2.74, 9.83], [6.24, 11.07, 6.8], [7.49, 9.63, 8.29], [9.37, 10.73, 6.72], [7.64, 2.09, 1.11], [9.76, 6.67, 5.48], [6.31, 4.77, 8.33], [7.5, 7.15, 8.37], [11.05, 3.36, 1.45], [10.45, 9.05, 5.36], [3.65, 2.38, 10.64], [2.78, 0.71, 1.25], [4.03, 1.01, 7.65], [5.71, 1.98, 9.46], [8.28, 5.37, 9.8], [5.4, 1.79, 5.39]], "Mo": [[10.57, 3.59, 9.71], [9.03, 3.69, 7.7], [10.79, 5.78, 11.0], [2.15, 9.37, 1.25], [2.87, 2.9, 5.38], [7.41, 8.29, 5.62], [8.93, 9.43, 0.82], [10.84, 1.35, 8.65], [0.17, 7.72, 1.33], [6.89, 4.36, 2.41], [1.41, 5.33, 2.3], [7.3, 6.2, 4.09], [2.93, 9.56, 7.73], [3.02, 5.12, 6.73], [3.12, 7.26, 2.57], [2.08, 2.68, 8.5], [0.27, 10.35, 10.98], [1.1, 5.48, 4.78], [5.34, 7.88, 4.09], [0.62, 2.92, 4.18], [4.11, 4.65, 1.32], [8.24, 6.59, 1.06], [2.48, 2.92, 2.47], [0.56, 3.97, 6.93], [3.98, 5.44, 4.01], [9.44, 7.91, 3.3], [0.93, 7.28, 6.91], [1.47, 5.5, 8.94], [7.22, 8.74, 2.56], [10.06, 5.99, 8.03], [6.28, 4.21, 0.0], [5.65, 6.54, 10.19], [1.29, 8.19, 9.75], [9.6, 7.9, 9.96], [2.47, 11.08, 9.61], [1.48, 1.05, 6.66], [2.75, 6.55, 0.07], [5.6, 6.77, 1.62], [3.93, 8.78, 10.47], [0.43, 9.72, 7.99], [9.77, 5.44, 2.84], [6.63, 8.93, 10.81]]}}, "density": {"method": "The volume that VASP's r²SCAN gave after the learned potential's quench.", "known_error": "Against 31 measured amorphous metals it was 3% high on average, and its root-mean-square error in a change was 9%.", "g_per_cm3": 9.42}, "resistivity": {"method": "Calculated by the Kubo–Greenwood formula, in r²SCAN without spin, by our plane-wave PAW DFT code, at 500 eV on a shifted 3×3×3 mesh. The formula's delta function is broadened to a half-width of 0.1 eV at 1/e of its height. The conductivity is averaged over the axes. The structure is VASP's relaxed one, with no thermal motion, so the temperature enters only by the Fermi function. Spin–orbit coupling, localisation beyond the cell, and a real sample's impurities, voids and surfaces are left out.", "known_error": "It narrowly missed our bar on 93 measured amorphous metals with under 40% of Mn, Fe and Co. It was about 10% low on average, and the root-mean-square error of the logarithm was 26% (32% among films), against 53% for one constant. By a split made afterwards, the 71 that are based on transition metals give 21% against 28%, with 83% of clearly different pairs in the right order, where our bar is 85%. All ten that measure over 300 µΩ cm came out at 0.4 to 0.7 of that. Only one of the 93 held nitrogen, and none was a boride or phosphide of an early transition metal.", "cautions": ["Some of these results are doubtful; see the notes after them."], "at_300_k_microohm_cm": 117.0, "at_other_broadenings_microohm_cm": {"0.05 eV": 131.0, "0.2 eV": 116.0, "0.4 eV": 117.0}, "notes_on_the_results": {"cautions": ["In this cell, Bragg reflections are stronger than in most of our glasses, and such partial order can lower the resistivity.", "Among the checked alloys that were calculated at 100 to 200 µΩ cm, one constant did as well as this method (22%), so a small difference from another such alloy may not be real."]}}, "density_of_states": {"method": "Our sums over the same levels, in r²SCAN without spin, by our plane-wave PAW DFT code, each broadened by exp(−x²/s²) with s = 0.15 eV, and counting both spins.", "known_error": "It wasn't checked against measurements. A measured Sommerfeld coefficient is larger than the bare one, by the electrons' coupling to vibrations and spins.", "at_the_fermi_level_per_ev_and_atom": 0.6}, "notes_on_the_results": {"caution": ["Some or all of this alloy's cells have partly unmixed, into domains about as wide as a cell. So the values can depend on the cell's size, and needn't be a uniform glass's."]}, "run_times": ["r²SCAN ground state and Kubo–Greenwood sums in our DFT code (100 atoms): 217 s on 16 vCPUs (AMD EPYC)."]}